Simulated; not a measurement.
{"formula": "Ge", "space_group": "P6_3/mmc", "property": "electric field gradients and quadrupole couplings", "method": {"name": "r²SCAN", "program": "dft", "known_error": "In our tests on 74 crystals, 83 quadrupole couplings of various elements lay typically 10% from the measured ones, and within 25% four times in five, though small ones can be far off."}, "notes": ["The gradients are for atoms at rest. Vzz is the tensor's principal value of largest size. A coupling is the size of eQVzz/h, for the isotope's tabulated quadrupole moment Q (Stone, IAEA, INDC(NDS)-0833, 2021)."], "caution": "The crystal's structure or ground state is in some doubt; see the notes after the results.", "values": {"sites": {"Ge": {"Vzz_1e21_V_per_m2": 0.92, "asymmetry": 0.0, "Vzz_axis": "along c (towards a neighbouring Ge)", "isotope": "73Ge", "quadrupole_coupling_size_MHz": 4.37, "highest_NQR_line_MHz": 0.728}}}, "structure": {"cell": {"a": 3.996, "c": 6.603}, "sites": [["Ge", "4f", "1/3", "2/3", 0.063]], "relaxed_in": "r²SCAN", "starting_structure": "a calculated one from the Materials Project"}, "ground_state": {"method": "r²SCAN", "program": "dft", "energy_above_hull_meV_per_atom": 16, "magnetic_order": "none"}, "notes_on_the_results": {"notes": ["By Löwdin's projections, Ge's p orbital along the axis of Vzz holds 0.89 electrons, and the two across it 0.90 each on average. These counts move charge from anions to cations, so they compare only between sites with like neighbours, and to about 0.03 electron. So small an imbalance says little about the gradient.", "The remaining notes are on the crystal's structure and ground state.", "Another structure of this formula, a measured one (COD 9011999) in space group Fd-3m, lies 15 meV per atom below the crystal.", "In r²SCAN, a gap as narrow as this crystal's is often half the real one, or less."]}, "run_times": {"this_property": ["r²SCAN single point with electric field gradients (4 atoms, 13,328 k-points): 7 s on 16 vCPUs (AMD EPYC).", "r²SCAN single point with electric field gradients (4 atoms, 5,733 k-points): 12 s on 4 vCPUs (AMD EPYC).", "r²SCAN single point (4 atoms, 2,890 k-points): 14 s on 4 vCPUs (AMD EPYC).", "Together these used 3.6 vCPU-minutes."]}}